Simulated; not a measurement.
{"formula": "Tb2O3", "space_group": "P-3m1", "property": "refractive index and optical absorption", "method": {"name": "r²SCAN by independent particles, moved to HSE06's gap, without excitons, local fields, phonons or spin–orbit coupling", "program": "our DFT code", "known_error": "We have no test with 4f electrons held in the core, and in our tests on 54 other crystals with direct gaps over 1.2 eV, it missed the refractive index measured below the gap by 3% on average."}, "notes": ["The 4f electrons of Tb are held in the core, so every transition from or to them is missing, and the real crystal can absorb light below these onsets.", "The remaining notes are on the crystal's structure and ground state.", "Tb is calculated as trivalent, with its 4f electrons held in the core, so their moment and levels are left out. Its PAW file is pslibrary's, regenerated with an added f projector that was set by agreement with VASP.", "Tb's filled 4f level can really lie above the anions' bands, and narrow the gap greatly.", "The gap in r²SCAN is usually too narrow, unless a real 4f level lies inside it."], "caution": "The crystal's structure or ground state is in some doubt; see the notes after the results.", "structure": {"cell": {"a": 3.684, "c": 5.837}, "sites": [["Tb", "2d", "1/3", "2/3", 0.2489], ["O", "1a", 0, 0, 0], ["O", "2d", "1/3", "2/3", 0.6459]], "relaxed_in": "r²SCAN", "starting_structure": "a calculated one from the Open Quantum Materials Database"}, "values": {"refractive_index_at_long_wavelengths": 2.0, "electronic_permittivity": 4.01, "refractive_index_at_589_nm": 2.04, "refractive_index_at_589_nm_by_polarisation": {"across c": 2.05, "along c": 2.01}, "birefringence_at_long_wavelengths": 0.038, "birefringence_at_589_nm": 0.038, "abbe_number": 43, "onset_of_direct_absorption_at_1_per_μm_eV": 5.98, "onset_above_band_gap_eV": 0.32, "onset_of_direct_absorption_at_10_per_μm_eV": 6.19, "direct_absorption_at_589_nm_per_μm": 0, "efficiency_of_an_ideal_solar_cell_0.5_μm_thick_by_direct_absorption_percent": 0.0}, "measured": ["Measured on Tb2O3 (cubic C-type, Ia-3): electronic permittivity 4.5.", "Measured on Tb2O3 (Ia-3): refractive index 1.94 (ceramic).", "Measured on Tb2O3 (Ia-3): refractive index 1.964 (at 589 nm, only one index listed).", "Measured on Tb2O3 (Ia-3): refractive index 1.964 (at 589 nm)."], "ground_state": {"method": "r²SCAN", "program": "our DFT code", "energy_above_hull_meV_per_atom": 37, "magnetic_order_without_4f_moments": "none"}, "notes_on_the_results": {"notes": ["Every transition is moved up by 0.83 eV, which makes the least direct gap 5.96 eV, as in HSE06. The band gap in HSE06 is 5.66 eV, and without phonons nothing is absorbed between the two.", "The transition across r²SCAN's least direct gap, at Γ, is allowed: its Kane energy 2|p|²/m is 3.44 eV, as a mean over polarisations (0.00 across c and 10 along c).", "Some polarisation reaches 1 per μm at 5.96 eV, and at 6.15 eV all of them do, a spread of 0.19 eV. By axis, it is first reached at 6.15 eV across c and 5.96 eV along c.", "Up to 13 eV, the mean ε₂, smoothed by 0.1 eV, has peaks of 6.9 at 9.0 eV and 7.3 at 11.4 eV.", "The onsets share the error of HSE06's gap. In our tests on crystals other than halides to which it gave 4 to 6 eV, HSE06 missed 14 measured band gaps by 0.4 eV on average, nearly always too narrow, and 28 edges of absorption by as much, either way.", "The remaining notes are on the crystal's structure and ground state.", "The crystal lies 37 meV per atom above another structure of this formula, a measured one (COD 1537837) in space group Ia-3."]}, "run_times": {"this_property": ["Our DFT code, HSE06 single point with band energies (5 atoms, 100 k-points, bands at 4 k-points): 23 s on 16 vCPUs (AMD EPYC).", "Our DFT code, r²SCAN single point with independent-particle optics (5 atoms, 288 k-points, 46 bands, k·p interpolation between the k-points): 21 s on 4 vCPUs (AMD EPYC).", "Our DFT code, r²SCAN single point with independent-particle optics (5 atoms, 288 k-points, 1 k-point for the optics, 21 empty bands): 6 s on 4 vCPUs (AMD EPYC).", "Together these used 7.9 vCPU-minutes."]}}